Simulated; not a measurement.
{"formula": "MnAlSi", "space_group": "I4mm", "property": "point defect", "of": {"defect": "Ge on Si's site"}, "method": {"name": "HSE06 supercell at one k-point, with the atoms held where r²SCAN left them after a search in PBEsol, and corrected for its size", "program": "VASP 6.6.1, with our DFT code for the band gap and the permittivities, and pydefect 0.10.1 for the correction", "known_error": "This sort of defect wasn't checked systematically, but donors' levels deeper than 0.1 eV were 0.3 eV from measured ones on average, and anion vacancies' 0.5 eV."}, "notes": ["Charges from +2 to −2 were calculated, in a supercell of 60 atoms whose images lie 9.5 Å apart. There, at one mean-value k-point, away from Γ, VASP relaxed 15 defect structures with PBEsol, and then, with r²SCAN, the best at each charge that the defect held. A relaxation stops, often at its first step in the second functional, once it is predicted to gain under 4 meV more in the first or 8 meV in the second, and that gain is counted. One that runs out of steps may have up to 50 meV left. The size correction (after Kumagai and Oba) uses a static permittivity of 37 to 43 by axis.", "An electron that might trap itself beside it wasn't sought. Only the nearest neighbours are listed, so longer bonds may be left out.", "The remaining notes are on the crystal's structure and ground state.", "In an intermetallic compound, boride, carbide or silicide of a transition metal, the gap in r²SCAN can be too wide as well as too narrow."], "caution": "Some of these results are doubtful; see the notes after them.", "values": {"host_band_gap_eV": 2.04, "stable_charges": null, "transition_levels": [{"charges": "0/-1", "above_valence_band_eV": null, "below_conduction_band_eV": null}]}, "structure": {"cell": {"a": 2.998, "c": 7.925}, "sites": [["Mn", "2a", 0, 0, 0], ["Al", "2a", 0, 0, 0.3272], ["Si", "2a", 0, 0, 0.6419]], "relaxed_in": "r²SCAN", "starting_structure": "a calculated one from the Alexandria database"}, "ground_state": {"method": "r²SCAN", "program": "our DFT code", "energy_above_hull_meV_per_atom": 30, "magnetic_order": "none"}, "notes_on_the_results": {"notes": ["VASP then ran HSE06 on two of the defect's structures and on the perfect cell, with the atoms held. Those are the states that were stable in r²SCAN or might become so, and the hybrid hasn't tested any other charge. The valence-band top is the perfect cell's highest level, moved by r²SCAN's step from its k-point to the true top, and the gap of 2.0 eV is HSE06's by our DFT code.", "As the Fermi level rises through the gap, the defect's charge seems to go from 0 to −1. (0/−1) isn't settled, and came out 1.35 eV above the valence-band top and 0.70 eV below the conduction-band bottom. No positive state was found to be stable in the gap.", "Counting from the valence-band top, the study from r²SCAN's energies, in the same gap, has (0/−1) at 1.65 eV. Not all of that study's levels are settled.", "At a charge of 0, it has 5 Mn at 2.45 to 2.79 Å and 5 Al at 2.55 to 2.59 Å, where Si had 5 Mn at 2.40 to 2.84 Å and 5 Al at 2.49 to 2.58 Å. At a charge of −1, with one unpaired electron, it has 5 Mn at 2.46 to 2.81 Å, 5 Al at 2.52 to 2.60 Å and 1 Si at 2.96 Å, where Si had 5 Mn at 2.40 to 2.84 Å, 5 Al at 2.49 to 2.58 Å and 1 Si at 3.00 Å.", "At a charge of −1 the host's own atoms have taken moments in the hybrid, which the runs without spin lack. That can make it far too stable, so these levels and energies can't be trusted.", "The remaining notes are on the crystal's structure and ground state.", "The crystal lies 30 meV per atom above another structure of this formula, one from our own calculations in space group P4/nmm."]}, "run_times": {"this_property": ["Our DFT code, r²SCAN single point (3 atoms, 243 k-points): 5 s on 4 vCPUs (AMD EPYC).", "Our DFT code, HSE06 single point with band energies (3 atoms, 512 k-points, bands at 5 k-points): 7.5 min on 16 vCPUs (AMD EPYC).", "Our DFT code, r²SCAN single point with band energies (3 atoms, 512 k-points, bands at 4 k-points): 5 s on 4 vCPUs (AMD EPYC).", "Our DFT code, r²SCAN DFPT Γ-point phonons, permittivity and Born charges with their ground state (3 atoms, 800 k-points, further k-points of its own for the field's response): 6 s on 16 vCPUs (AMD EPYC).", "pydefect, finite-size charge corrections, 14 runs: 2 to 3 s each on 4 vCPUs (AMD EPYC), summing to 38 s.", "Its runs, timed or not, include those on the perfect crystal, and the semilocal search for the defect's structures."]}}